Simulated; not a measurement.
{"formula": "Ti5V8", "space_group": "R-3m", "property": "electric field gradients and quadrupole couplings", "method": {"name": "r²SCAN", "program": "dft", "known_error": "In our tests on 74 crystals, none a known magnet or with a U, 83 quadrupole couplings lay typically 10% from the measured ones, but small ones can be far off, and in four salts with nearly degenerate d orbitals Fe's Mössbauer splittings were mostly 1.6 to 3 times too large."}, "notes": ["The gradients are for atoms at rest. Vzz is the tensor's principal value of largest size. A coupling is the size of eQVzz/h, for the isotope's tabulated quadrupole moment Q (Stone, IAEA, INDC(NDS)-0833, 2021). A site's number counts its element's sites in the structure's order.", "The gradients are those of the magnetic state, whose order, uneven filling of the orbitals or slight distortion can give a site a gradient or an asymmetry that the structure's symmetry forbids. Where it makes a site's atoms differ, the largest is given. An NQR line leaves out the hyperfine field of that order, which would split it.", "The remaining notes are on the crystal's structure and ground state.", "r²SCAN can give a metal moments that are too large, or that the real one lacks, and can choose the wrong order."], "caution": "Some of these results are doubtful; see the notes after them.", "values": {"sites": {"Ti1": {"Vzz_1e21_V_per_m2": -3.07, "asymmetry": 0.0, "isotope": "49Ti", "quadrupole_coupling_size_MHz": 18.3, "highest_NQR_line_MHz": 3.93}, "Ti2": {"Vzz_1e21_V_per_m2": -3.31, "asymmetry": 0.0, "isotope": "49Ti", "quadrupole_coupling_size_MHz": 19.8, "highest_NQR_line_MHz": 4.24}, "Ti3": {"Vzz_1e21_V_per_m2": -0.73, "asymmetry": 0.0, "isotope": "49Ti", "quadrupole_coupling_size_MHz": 4.35, "highest_NQR_line_MHz": 0.931}, "V1": {"Vzz_1e21_V_per_m2": 1.69, "asymmetry": 0.0, "Vzz_axis": "along c (towards a neighbouring V)", "isotope": "51V", "quadrupole_coupling_size_MHz": 2.12, "highest_NQR_line_MHz": 0.455}, "V2": {"Vzz_1e21_V_per_m2": 4.12, "asymmetry": 0.6, "Vzz_axis": "at right angles to c", "isotope": "51V", "quadrupole_coupling_size_MHz": 5.18, "highest_NQR_line_MHz": 1.07}}}, "structure": {"cell": {"a": 4.879, "c": 28.663}, "sites": [["Ti", "3a", 0, 0, 0], ["Ti", "6c", 0, 0, 0.1667], ["Ti", "6c", 0, 0, 0.3516], ["V", "6c", 0, 0, 0.4571], ["V", "18h", 0.1651, 0.8349, 0.7451]], "relaxed_in": "r²SCAN", "starting_structure": "a calculated one from the Open Quantum Materials Database"}, "ground_state": {"method": "r²SCAN", "program": "dft", "energy_above_hull_meV_per_atom": 134, "magnetic_order": "ferrimagnetic"}, "notes_on_the_results": {"notes": ["By Löwdin's projections, V1's d orbitals hold 3.91 electrons, and dxy + dx²−y² − (dxz + dyz)/2 − dz² is −0.05, with z along the axis of Vzz; V2's d orbitals hold 4.12 electrons, and dxy + dx²−y² − (dxz + dyz)/2 − dz² is −0.19, with z along the axis of Vzz. These counts move charge from anions to cations, so they compare only between sites with like neighbours, and to about 0.03 electron. A positive imbalance makes Vzz more positive, but uneven p orbitals, which aren't counted, often outweigh it.", "At Ti1, Ti2 and Ti3, a coarser mesh of k-points may change the gradient by up to a quarter, or by 0.04 × 10²¹ V/m² where it is small."]}, "run_times": {"this_property": ["r²SCAN single point with electric field gradients, 2 runs (13 atoms, spin-polarised): 30 s (500 k-points) and 55 s (1,323 k-points) on 16 vCPUs (AMD EPYC).", "r²SCAN single point (13 atoms, 500 k-points, spin-polarised): 51 s on 16 vCPUs (Intel Xeon).", "Together these used 36 vCPU-minutes."]}}